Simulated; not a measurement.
{"formula": "Sc4Si3", "space_group": "I-43d", "property": "plasma frequency and Fermi velocity", "method": {"name": "r²SCAN", "program": "The DFT code and BoltzTraP2 26.3.1", "known_error": "In our tests on 28 metals, its plasma frequencies missed the measured ones by 13% in the median and were mostly too high, most of all in the magnets Fe and FeSn, at 1.7 and 2.6 times the measured."}, "notes": ["BoltzTraP2 interpolated the bands from 220 irreducible k-points. The sums over the Fermi surface are at 300 K, without spin–orbit coupling. The plasma frequency is Drude's, unscreened. All electrons are taken to have one mean free path λ, which isn't calculated. Correlations that make electrons heavier are left out."], "caution": "Some of these results are doubtful; see the notes after them.", "values": {"plasma_frequency_eV": 0.85, "rms_fermi_velocity_1e5_m_per_s": 2.08, "resistivity_times_mean_free_path_1e-16_ohm_m2": 180}, "structure": {"cell": {"a": 8.189}, "sites": [["Sc", "16c", 0.0691, 0.0691, 0.0691], ["Si", "12a", 0.375, 0, 0.25]], "relaxed_in": "r²SCAN", "starting_structure": "a calculated one from the Open Quantum Materials Database"}, "ground_state": {"method": "r²SCAN", "program": "dft", "energy_above_hull_meV_per_atom": 63, "magnetic_order": "none"}, "notes_on_the_results": {"notes": ["On their own k-mesh, these sums have 0.12 states per eV and atom at the Fermi level.", "In this method it has few carriers, whose number rests on a slight overlap of the bands, so these figures are only rough."]}, "run_times": {"this_property": ["r²SCAN single point with band energies (14 atoms, 6×6×6 k-mesh, bands at 20 k-points): 23 s on 4 vCPUs (AMD EPYC).", "r²SCAN single point with band energies, 6 runs (14 atoms, 6×6×6 k-mesh): from 12 s (bands at 84 k-points) to 35 s (bands at 320 k-points) on 16 vCPUs (AMD EPYC), summing to 2.4 min.", "BoltzTraP2, band interpolation and Boltzmann transport, 4 runs (14 atoms, 9 bands): from 4 s (20 irreducible k-points) to 5 s (47 irreducible k-points) on 4 vCPUs (AMD EPYC), summing to 17 s.", "Together these used 41 vCPU-minutes."]}}